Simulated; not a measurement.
{"film": "CuAl2", "face": "θ-CuAl₂(001)", "precursor": "[Cu(iPr-amd)]2", "co_reactants": ["Al(C2H5)3"], "abbreviations": {"HiPr-amd": "N,N'-diisopropylacetamidine, C8H18N2", "iPr-amd": "N,N'-diisopropylacetamidinate, C8H17N2"}, "about": "A calculated cycle of thermal atomic layer deposition (ALD), in growth on one face of the film itself, so it says nothing of nucleation on another material. Its values are calculated, and use a measurement only where they say so. The precursor and the process may never have been tried, and volatility wasn't calculated. * marks an adsorbed species, (g) a gas and (s) a solid. Formulas show which atoms are joined, and no multiple bonds.", "caveat": "In rev-vdW-DF2's tests of this slab with Cl, CO and an adatom, a finer k-mesh than the energies' moved an energy of adsorption by up to 0.07 eV (5.8%), a wider cell (where the site was the same) by 0.02 eV (1.8%), and more held layers by 0.10 eV (8.0%), where the percentages are of those energies' mean size. The film is taken to be this form of the crystal, though it may grow in another, or be amorphous.", "series": ["Thermal ALD on θ-CuAl₂(001) with Al(C2H5)3, in which the metal's precursor changes", "Thermal ALD on θ-CuAl₂(001) from [Cu(iPr-amd)]2, in which the co-reactant changes", "Thermal ALD from [Cu(iPr-amd)]2 and Al(C2H5)3, in which the film or its face changes"], "conditions": "[Cu(iPr-amd)]2 at 10 Pa for 2 s, then Al(C2H5)3 at 100 Pa for 10 s, each followed by 5 s in vacuum. Single Cu(iPr-amd) units are in equilibrium with larger molecules, which are taken to land as such units with no barrier. Single Al(C2H5)3 units are in equilibrium with larger molecules, which are taken to land as such units with no barrier.", "method": {"slab": "The slab was cut from the crystal at rev-vdW-DF2's lattice (a = 6.044, c = 4.870 Å), and is 7.1 Å thick, with its lowest 55% of atoms held and Al outermost. In rev-vdW-DF2 it had the lowest surface energy of 29 endings of 9 low-index faces that aren't polar, each in its smallest cell, at chemical potentials midway between those of the film's equilibria with its two neighbouring solids.", "dft": "Plane-wave PAW DFT in our DFT code. Each adsorbed fragment and each step was calculated alone on a slab about 11 to 14 Å wide. Learned potentials proposed poses and paths, and rev-vdW-DF2 gave the structures and the adsorbates' harmonic vibrations. r²SCAN+rVV10, optB88-vdW and RPBE are single points on those. optB88-vdW is close kin to rev-vdW-DF2, so their agreement shows little. RPBE has no dispersion, and can leave a molecule unbound on those structures, which acts as a false barrier to its landing, so its kinetics means little for bulky precursors.", "network": "The steps were listed by rule: the loss of each ligand, the scissions of small fragments, chosen transfers of H and of ligands, and the ways to volatile products. A step outside that list may be faster. A metal complex or silane that any of our cycles doses is taken only in the pose in which it lands, even where a step makes it on the face. Some have a form that is lower by 0.2 to about 2 eV, so such a step can be far too slow. A larger ligand breaks down only by the one or two routes that a rough search with the learned potential PET-MAD found easiest, and takes H in one order. That choice matters: for one Ru precursor, adding other cycles' carbon fragments cut the growth 7 to 600 times, and the precursor's own deposition thousands of times. The co-reactant by itself runs on all this cycle's steps, which depend on the precursor's ligands, so its own deposit, and whether growth counts as self-limited, can differ greatly between cycles on one face.", "rates": "Harmonic transition-state theory, on the adsorbates' own modes less a saddle's lowest, with those under 50 cm⁻¹ raised to that, and ideal gases with their full entropy. There's no tunnelling, and equivalent paths count once. Diffusion and a molecule's landing in its adsorbed state are assumed to have no barrier. An atom joins or leaves a solid, with no barrier, as a bare adatom. On a flat face a lone one usually lies well above the solid, so the last ligand may leave more easily at a real step or island. A metal atom can also do so with one of the face's O, as at a kink, and in a further run with one halogen. Either can give etching, which may or may not be real. Where DFT's layers of a compound film's own elements, or of Al or Zn, gather into islands, atoms also pass straight between those and the solids, which can speed etching as well as growth, though a step's values are a lone adatom's. Other atoms first have to leave theirs.", "simulation": "Our own mean-field rate equations, with 15 sites a nm² and nothing fitted to measurements, ran from the clean face for up to 100 cycles. Residues can go on building up for thousands, so even a growth that isn't marked as still changing may later fall, or stop. By-products never return, one with a metal, Si or B but no C or H leaves no faster than its vapour pressure in that functional allows (where it isn't also a reactant, and the calculated solids and 100 Pa of O2 can make it up; RPBE's is often many powers of ten above the others', and can give false etching), and the face keeps its structure. In a cycle, residues stay on top and block the face, and a solid that their chemical potentials favour is only noted. The precursor was also run by itself, on the steps that all its cycles on this face share, and once more with its metal's carbides, nitrides, oxides and phosphides free to grow and one atomic layer of the film within reach. Any carbon of its own can also become graphite, with no barrier, in a third such run, and in no other. In those three its own O, and its N except on a nitride, are crowded as its other fragments are. No other solid has a surface of its own, so the model can miss the growth of an oxide that ends a real window. The cycles ended sooner only where they repeated exactly, or were very slow to integrate. Any others are marked as still changing if their deposit varied by over 5% plus 0.005 atoms a nm² in the last 30, unless they swing. A swing's mean can depend on the time steps. The metal and each calculated compound of the film's two elements can grow, with no barrier to nucleation or to mixing, though a bare metal atom reaches a compound only through its pure solid, and one atomic layer of the earlier film can react in each cycle, or in the whole of a reactant's run by itself. Many windows rest on that depth. Bare foreign adatoms that are under 1e-20 a site name no solid, unless the face also holds islands of them, or bare carbon chains.", "crowding": "A fragment's binding weakens as in DFT's layers of it, or of one with the same two or more atoms other than H, and steeply beyond the densest, which a small cell can make too sharp for a large ligand. Any other, and NH3, is raised by the layer's spreading pressure times its van der Waals footprint, and if it's volatile by at most its binding. Any attraction in DFT's layers is left out, unless single atoms gather into islands. A gas with a calculated vapour pressure counts as volatile above 1e-4 Pa, a sharp switch that can itself start or stop the growth. Only this cycle's own layers lend their curves, so another cycle on this face may crowd the same fragment differently. A molecule that may lie on top of the layer takes almost no room, so one that evaporates slowly can pile up past a layer. A metal complex's saddle is raised as its reactants are, and any other by the mean of its two sides. There are no hydrogen bonds between unlike species, so NH3 and H2O are hindered too much. In 5678 of our rev-vdW-DF2 calculations of a fragment or a saddle in a layer of another, made after this rule was chosen, the mean rise was 0.52 eV, and 0.80 eV by this rule, whose mean error was 0.50 eV (77% of the rises' mean size). 40% of those layers were of O, CO, Cl or F, and 75% on pure metals. A full layer can jam, since a step's products need their whole size in it, which can give a false lack of growth. Growth can be very sensitive to those sizes: making one residue 7% smaller cut one cycle's a hundredfold, and giving fragments that differ only in H their own sizes, in place of one, moved some onsets by over 200 K, in several functionals alike. The model also assumes that H crowds only H, that bare metal atoms crowd only each other, that a co-reactant's own O, N, halogen, Si, B, Al or Zn species crowd only each other (but for O beside a halide or oxide precursor), and that all the rest crowd each other. In DFT's layers those groups do crowd each other. The assumption stands in for a real layer's defects and for reactions on top of it, so the groups' amounts can add up to more than a real face holds. One further run has a single group. Where a layer was calculated in two cells, and its lone fragment binds more strongly in the wider one than in the narrower, that gain is left out, as is any smaller repulsion."}, "checks_against_measurements": ["This model missed our pass mark against published processes (70% of each outcome right, and temperatures within 50 K, better than guessing their median and 75% in order). So did an earlier version, whose cases guided its changes. It ran at its own doses, on flat faces, and is fitted to no case, but wasn't built blind to any. Growth counted, self-limited or not, at any temperature that the paper tried, unless one foreign solid stayed favoured. The figures are rev-vdW-DF2's. Its new cases are too few for a pass. Of 6 processes that grew the metal, it grew it in 3, but all of those are just old cases with one more dose. In 6 that grew an oxide or a nitride, it grew no metal, but nothing else either. For 7 precursors, its temperatures of decomposition were a mean 219 K from the published ones (42% of the absolute temperature; +162 K with its sign), or 120 K (23%; +40 K) if their carbon can become graphite, against 85 K for guessing their median. Many of the published ones are only upper bounds, and one is disputed. On the old cases, which are no test of the changes, it grew the metal in 19 of the 24 that did (RPBE in 4, and rev-vdW-DF2 in 2 if every adsorbate crowds every other), and wrongly in 3 of the 11 that didn't. It was off by 78 K (16%; +58 K) in 18 lowest reported temperatures of growth, against 47 K for guessing, and by 267 K (50%; +255 K) in 8 of decomposition, or 126 K (24%; +37 K) with graphite, against 86 K. Temperatures outside 50 to 650 °C count as those ends, and without graphite 9 of the 15 precursors didn't decompose below 650 °C. Most of the processes that grew the metal burn the ligands of Ru, Rh or Ir, and none confirms the model's growth from a chloride, or of a silicide or an aluminide.", "Against the tabulated enthalpies of 26 whole reactions of 12 precursors (halides, carbonyls and RuO₄), for each molecule of precursor, the mean absolute error was 1.57 eV (47% of the mean size) in rev-vdW-DF2, 1.59 (47%) in r²SCAN+rVV10, 1.94 (57%) in optB88-vdW and 1.76 (52%) in RPBE. Every one was too far uphill in every method, so the methods' spread doesn't show this error. VASP repeated three of them in all but RPBE, and was a further 0.05 to 0.36 eV uphill (2% to 13% of the error). In rev-vdW-DF2, 93 differences between them of over 0.3 eV (5.1 on average) were 15% off, and 95% had the right sign. So rev-vdW-DF2 missed our pass mark (0.5 eV and 15%). For 3 that burn two precursors' ligands, the mean absolute error was 5.53 eV (8.9% of the mean size) in rev-vdW-DF2, 4.46 (7.1%) in r²SCAN+rVV10, 5.67 (9.1%) in optB88-vdW and 4.88 (7.8%) in RPBE. So rev-vdW-DF2 missed our pass mark (the same).", "Against 15 barriers of small molecules on Ru, Rh, Ir and NiAl, derived from measurements (three are those of functionals that match molecular beams, one of them RPBE), the mean absolute error was 0.41 eV (46% of the mean size) in rev-vdW-DF2, 0.50 (55%) in r²SCAN+rVV10, 0.35 (39%) in optB88-vdW and 0.16 (18%) in RPBE. On average rev-vdW-DF2 put the 7 from the gas 0.56 eV (77%) too low, the 5 splittings on the surface 0.29 eV (31%) too low and the 3 recombinations 0.28 eV (22%) too high. In rev-vdW-DF2, 29 differences between them of over 0.2 eV (0.87 on average) were 58% off, and 86% had the right sign. So rev-vdW-DF2 missed our pass mark (0.2 eV and 25%, with differences under 50% off and 85% right in sign). RPBE met it. Trends between faces are barely tested. No measured case had a halogen, a precursor or a large ligand, or was on Mo or a silicide.", "Against 9 binding energies of H, O and small molecules on Ru, Rh and Ir, derived from measurements, the mean absolute error was 0.33 eV (29% of the mean size) in rev-vdW-DF2, 0.49 (43%) in r²SCAN+rVV10, 0.33 (29%) in optB88-vdW and 0.29 (25%) in RPBE. In rev-vdW-DF2, all of them were too strong. RPBE's error is mostly that of NH₃ and two alkanes, which it binds too weakly or not at all. In rev-vdW-DF2, 7 differences between them of over 0.2 eV (0.61 on average) were 25% off, and 100% had the right sign. So rev-vdW-DF2 missed our pass mark (0.2 eV and 25%, with differences under 50% off and 85% right in sign). Trends between faces are barely tested. No measured case had a halogen, a precursor or a large ligand, or was on Mo or a compound."], "this_network": {"fragments": 72, "steps": {"with a saddle": 103, "with no saddle on their lowest proposed path": 1}, "layers": 15}, "how_steps_are_given": "Each functional's list is the reaction energy and the barrier (electronic, in eV), and log10 of the rate constant per second at 200, 300 and 400 °C. All are for the bare face, and count from reactants that lie apart, so crowding changes them. A rate is the constant times each reactant's coverage, and a landing's is for one site at its dose's pressure. The bonds and the prefactor are rev-vdW-DF2's, and the prefactor goes with the electronic barrier at 300 °C. The lists of fastest steps rank only scissions, chosen transfers and desorption, and not additions or most other reverse steps, which may be faster.", "cycle": {"simulation": "rev-vdW-DF2's at 250 °C", "outcome": "growth, off the film's composition, with solid C favoured; the co-reactant by itself, from the clean face, goes on depositing its own metal", "its last cycle's balance for each Cu atom, to two figures, without traces but with side reactions, which an endless supply of gas can make huge": "0.5 [Cu(iPr-amd)]2(g) + 2 Al(C2H5)3(g) → 0.0054 Cu9Al4(s) + 0.93 CuAl(s) + 0.98 Al(iPr-amd)(C2H5)2(g) + 0.061 CH3CCH(g) + 3.8 C2H4(g) + 0.057 C2H6(g) + 0.12 C2H2(g) + 2.1 H2(g)", "route": "One closed route along that cycle's net flows, for one unit of CuAl. Others run beside it, so its net reaction needn't be the balance.", "net": {"reaction": "1/2 [Cu(iPr-amd)]2(g) + 2 Al(C2H5)3(g) → CuAl(s) + Al(iPr-amd)(C2H5)2(g) + 4 C2H4(g) + 2 H2(g)", "electronic energy, and free energy at 200, 300 and 400 °C with each gas at 1 bar, in eV": {"rev-vdW-DF2": [0.99, -2.28, -2.85, -3.41], "r²SCAN+rVV10": [1.2, -2.07, -2.64, -3.21], "optB88-vdW": [1.05, -2.22, -2.79, -3.36], "RPBE": [0.83, -2.45, -3.02, -3.58]}, "agreement": "The functionals agree on the sign at 300 °C, where they differ by up to 0.38 eV, or 13% of its mean size.", "by_other_methods": {"about": "Enthalpy at 298 K, partly from measurement. The gases and the solid's free atoms are in each method, in Gaussians, with rev-vdW-DF2's vibrations. The atoms condense by their elements' measured enthalpies of sublimation (CRC Handbook, 2000), and a compound forms from its elements in rev-vdW-DF2. It has no spin–orbit coupling, whose lowering of a heavy atom would put deposition further downhill. No rate or simulation uses it. Against the tabulated enthalpies of 12 reductions of gaseous halides and oxides by H₂, the mean absolute error was 0.46 eV (20% of the mean size) in ωB97M-V, 0.55 (23%) in ωB97M(2) and 0.35 (15%) in CCSD(T). So ωB97M-V missed our pass mark (0.5 eV and 15%). On the 26 reactions by which the slabs' methods were checked, the mean absolute error was 0.72 eV (21% of the mean size) in ωB97M-V, 0.85 (25%) in ωB97M(2) and 0.32 (9.4%) in CCSD(T). On the 3 that burn ligands, the mean absolute error was 1.68 eV (2.7% of the mean size) in ωB97M-V, 1.68 (2.7%) in ωB97M(2) and 0.32 (2.1%) in CCSD(T) (on the 1 that gave a value). No scored case had Rh or Ir.", "enthalpy_at_25_°C_eV": {"ωB97M-V": 0.78, "ωB97M(2)": 1.14}}}, "doses": [{"dose": "[Cu(iPr-amd)]2", "sum": "13/5 CuAl(s) + 1/2 [Cu(iPr-amd)]2(g) → 2/5 Cu9Al4(s) + Al(iPr-amd)*", "steps": [{"step": "[Cu(iPr-amd)]2(g) → 2 Cu(iPr-amd)*", "times": "1/2", "rev-vdW-DF2": [-4.23, 0.0, 3.6, 3.6, 3.5], "r²SCAN+rVV10": [-4.42, 0.0, 3.6, 3.6, 3.5], "optB88-vdW": [-4.39, 0.0, 3.6, 3.6, 3.5], "RPBE": [-2.21, 0.0, 3.6, 3.6, 3.5]}, {"step": "Cu(iPr-amd)* → Cu* + iPr-amd*", "rev-vdW-DF2": [-0.09, 0.62, 5.9, 7.0, 7.8], "r²SCAN+rVV10": [-0.16, 0.74, 4.6, 6.0, 6.9], "optB88-vdW": [-0.16, 0.57, 6.4, 7.4, 8.2], "RPBE": [0.02, 0.77, 4.2, 5.7, 6.7], "bonds_at_the_saddle": "Cu–N 2.91 Å", "log10_prefactor": 12.5}, {"step": "Cu* → Cu(s)", "reaction_energy_eV": {"rev-vdW-DF2": -0.4, "r²SCAN+rVV10": -0.4, "optB88-vdW": -0.36, "RPBE": -0.32}}, {"step": "Al* + iPr-amd* → Al(iPr-amd)*", "note": "Its lowest proposed path had no saddle. Any further barrier is the height of a pose on that path over the lowest one.", "rev-vdW-DF2": [0.33, 4.9, 6.2, 7.1], "r²SCAN+rVV10": [0.2, 0.77, 4.3, 5.7, 6.7], "optB88-vdW": [0.37, 0.75, 4.5, 5.9, 6.8], "RPBE": [0.84, 0.92, 2.8, 4.4, 5.6], "log10_prefactor": 12.5}, {"step": "9/5 CuAl(s) → 1/5 Cu9Al4(s) + Al*", "times": "2", "reaction_energy_eV": {"rev-vdW-DF2": 0.31, "r²SCAN+rVV10": 0.42, "optB88-vdW": 0.28, "RPBE": 0.26}}, {"step": "Cu(s) + Al* → CuAl(s)", "reaction_energy_eV": {"rev-vdW-DF2": -0.51, "r²SCAN+rVV10": -0.64, "optB88-vdW": -0.46, "RPBE": -0.46}}]}, {"dose": "Al(C2H5)3", "sum": "2/5 Cu9Al4(s) + Al(iPr-amd)* + 2 Al(C2H5)3(g) → 18/5 CuAl(s) + Al(iPr-amd)(C2H5)2(g) + 4 C2H4(g) + 2 H2(g)", "steps": [{"step": "Al(C2H5)3(g) → Al(C2H5)3*", "times": "2", "rev-vdW-DF2": [-1.23, 0.0, 4.9, 4.8, 4.8], "r²SCAN+rVV10": [-1.34, 0.0, 4.9, 4.8, 4.8], "optB88-vdW": [-1.29, 0.0, 4.9, 4.8, 4.8], "RPBE": [-0.02, 0.0, -0.5, -0.4, -0.2]}, {"step": "Al(C2H5)3* → Al(C2H5)2* + C2H5*", "times": "2", "rev-vdW-DF2": [-0.16, 0.15, 9.9, 10.2, 10.4], "r²SCAN+rVV10": [-0.18, 0.05, 10.9, 11.1, 11.1], "optB88-vdW": [-0.1, 0.23, 9.1, 9.5, 9.8], "RPBE": [-0.29, 0.27, 8.6, 9.1, 9.5], "bonds_at_the_saddle": "Al–C 2.55 Å", "log10_prefactor": 11.5}, {"step": "Al(C2H5)2* → Al(C2H5)* + C2H5*", "times": "2", "rev-vdW-DF2": [-0.19, 0.08, 11.5, 11.7, 11.8], "r²SCAN+rVV10": [-0.1, 0.15, 10.9, 11.2, 11.4], "optB88-vdW": [-0.22, 0.06, 11.9, 12.0, 12.0], "RPBE": [-0.38, 0.04, 12.1, 12.2, 12.2], "bonds_at_the_saddle": "Al–C 2.77 Å", "log10_prefactor": 12.5}, {"step": "Al(C2H5)* → Al* + C2H5*", "times": "2", "rev-vdW-DF2": [-0.21, 0.32, 8.9, 9.4, 9.8], "r²SCAN+rVV10": [-0.08, 0.43, 7.7, 8.4, 9.0], "optB88-vdW": [-0.26, 0.31, 8.9, 9.4, 9.8], "RPBE": [-0.16, 0.45, 7.5, 8.2, 8.8], "bonds_at_the_saddle": "Al–C 2.39 Å", "log10_prefactor": 12.2}, {"step": "Al(iPr-amd)* + C2H5* → Al(iPr-amd)(C2H5)*", "rev-vdW-DF2": [-0.26, 0.52, 6.2, 7.2, 7.9], "r²SCAN+rVV10": [-0.15, 0.44, 7.1, 7.9, 8.5], "optB88-vdW": [-0.36, 0.56, 5.8, 6.8, 7.6], "RPBE": [-0.23, 0.76, 3.7, 5.1, 6.1], "bonds_at_the_saddle": "Al–C 2.30 Å", "log10_prefactor": 11.8}, {"step": "Al(iPr-amd)(C2H5)* + C2H5* → Al(iPr-amd)(C2H5)2*", "rev-vdW-DF2": [0.6, 1.31, -2.5, -0.1, 1.6], "r²SCAN+rVV10": [0.39, 1.11, -0.5, 1.6, 3.0], "optB88-vdW": [0.61, 1.37, -3.2, -0.6, 1.2], "RPBE": [0.89, 1.68, -6.5, -3.4, -1.2], "bonds_at_the_saddle": "Al–C 2.68 Å", "log10_prefactor": 11.4}, {"step": "Al(iPr-amd)(C2H5)2* → Al(iPr-amd)(C2H5)2(g)", "rev-vdW-DF2": [1.01, 1.01, 11.9, 13.1, 13.1], "r²SCAN+rVV10": [1.14, 1.14, 10.4, 12.5, 13.1], "optB88-vdW": [1.19, 1.19, 9.9, 12.0, 13.1], "RPBE": [-1.39, 0.0, 13.0, 13.1, 13.1], "log10_prefactor": 21.9}, {"step": "C2H5* → C2H4* + H*", "times": "4", "rev-vdW-DF2": [0.22, 1.27, 0.6, 2.7, 4.2], "r²SCAN+rVV10": [0.1, 1.38, -0.6, 1.8, 3.4], "optB88-vdW": [0.17, 1.26, 0.6, 2.8, 4.3], "RPBE": [0.35, 1.34, -0.2, 2.1, 3.7], "bonds_at_the_saddle": "C–H 1.98 Å", "log10_prefactor": 13.9}, {"step": "C2H4* → C2H4(g)", "times": "4", "rev-vdW-DF2": [1.19, 1.19, 4.5, 6.7, 8.1], "r²SCAN+rVV10": [1.44, 1.44, 1.8, 4.4, 6.2], "optB88-vdW": [1.24, 1.24, 4.0, 6.2, 7.7], "RPBE": [0.69, 0.69, 9.8, 11.0, 11.8], "log10_prefactor": 17.1}, {"step": "1/5 Cu9Al4(s) + Al* → 9/5 CuAl(s)", "times": "2", "reaction_energy_eV": {"rev-vdW-DF2": -0.31, "r²SCAN+rVV10": -0.42, "optB88-vdW": -0.28, "RPBE": -0.26}}, {"step": "2 H* → H2*", "times": "2", "rev-vdW-DF2": [0.13, 0.76, 5.3, 6.6, 7.6], "r²SCAN+rVV10": [0.1, 0.66, 6.5, 7.6, 8.4], "optB88-vdW": [0.22, 0.9, 3.9, 5.5, 6.6], "RPBE": [0.07, 0.81, 4.8, 6.2, 7.2], "bonds_at_the_saddle": "H–H 1.10 Å", "log10_prefactor": 13.3}, {"step": "H2* → H2(g)", "times": "2", "rev-vdW-DF2": [0.05, 0.05, 11.3, 11.2, 11.2], "r²SCAN+rVV10": [0.05, 0.05, 11.3, 11.3, 11.2], "optB88-vdW": [0.06, 0.06, 11.2, 11.1, 11.1], "RPBE": [-0.01, 0.0, 12.0, 11.8, 11.6], "log10_prefactor": 11.7}]}]}, "competing_reactions": {"fastest_steps_of_each_reactant_and_ligand": {"Cu(iPr-amd)*": [{"step": "Cu(iPr-amd)* → Cu* + iPr-amd*", "values": "as above"}, {"step": "Cu(iPr-amd)* + H* → Cu* + HiPr-amd*", "note": "Its top is the highest of several saddles.", "rev-vdW-DF2": [0.07, 1.39, -1.6, 1.0, 2.8], "r²SCAN+rVV10": [-0.15, 1.38, -1.5, 1.0, 2.8], "optB88-vdW": [0.08, 1.51, -2.9, -0.1, 1.8], "RPBE": [0.6, 1.48, -2.5, 0.2, 2.1], "bonds_at_the_saddle": "Cu–N 2.03 Å, N–H 1.39 Å", "log10_prefactor": 13.2}, {"step": "Cu(iPr-amd)* → Cu(CH3CH(CH2)NC(CH3)NCH(CH3)CH3)* + H*", "rev-vdW-DF2": [0.21, 1.45, -1.5, 0.9, 2.6], "r²SCAN+rVV10": [0.29, 1.47, -1.6, 0.8, 2.5], "optB88-vdW": [0.12, 1.51, -2.1, 0.4, 2.2], "RPBE": [0.29, 1.59, -3.0, -0.3, 1.5], "bonds_at_the_saddle": "C–H 1.51 Å", "log10_prefactor": 13.7}, {"step": "Cu(iPr-amd)* → Cu(iPr-amd)(g)", "rev-vdW-DF2": [4.31, 4.31, -25.3, -17.5, -12.0], "r²SCAN+rVV10": [4.68, 4.68, -29.1, -20.6, -14.7], "optB88-vdW": [4.43, 4.43, -26.5, -18.5, -12.9], "RPBE": [2.87, 2.87, -9.9, -4.8, -1.2], "log10_prefactor": 20.5}], "Al(C2H5)3*": [{"step": "Al(C2H5)3* → Al(C2H5)2* + C2H5*", "values": "as above"}, {"step": "Al(C2H5)3* → Al(C2H5)3(g)", "rev-vdW-DF2": [1.23, 1.23, 5.5, 7.7, 9.1], "r²SCAN+rVV10": [1.34, 1.34, 4.3, 6.7, 8.3], "optB88-vdW": [1.29, 1.29, 4.8, 7.1, 8.6], "RPBE": [0.02, 0.02, 13.0, 13.1, 13.1], "log10_prefactor": 18.4}], "iPr-amd*": [{"step": "iPr-amd* → CH3CH(CH3)NCCH3* + CH3CH(CH3)N*", "rev-vdW-DF2": [-1.0, 0.38, 9.0, 9.6, 10.0], "r²SCAN+rVV10": [-1.16, 0.38, 9.0, 9.6, 9.9], "optB88-vdW": [-1.08, 0.3, 9.9, 10.3, 10.6], "RPBE": [-0.88, 0.7, 5.6, 6.7, 7.5], "bonds_at_the_saddle": "C–N 1.96 Å", "log10_prefactor": 12.9}, {"step": "iPr-amd* → CH3CH(CH2)NC(CH3)NCH(CH3)CH3* + H*", "rev-vdW-DF2": [0.22, 1.39, -0.7, 1.6, 3.2], "r²SCAN+rVV10": [0.3, 1.4, -0.8, 1.5, 3.1], "optB88-vdW": [0.13, 1.44, -1.3, 1.1, 2.8], "RPBE": [0.27, 1.53, -2.2, 0.3, 2.1], "bonds_at_the_saddle": "C–H 1.56 Å", "log10_prefactor": 13.8}], "C2H5*": [{"step": "C2H5* → C2H4* + H*", "values": "as above"}, {"step": "C2H5* → CH3CH* + H*", "rev-vdW-DF2": [0.09, 1.47, -1.5, 1.0, 2.8], "r²SCAN+rVV10": [-0.01, 1.41, -0.8, 1.5, 3.2], "optB88-vdW": [0.05, 1.52, -2.0, 0.5, 2.4], "RPBE": [0.2, 1.64, -3.3, -0.5, 1.5], "bonds_at_the_saddle": "C–H 1.75 Å", "log10_prefactor": 13.9}, {"step": "C2H5* → CH2* + CH3*", "rev-vdW-DF2": [-0.41, 1.72, -4.3, -1.3, 0.9], "r²SCAN+rVV10": [-0.6, 1.64, -3.5, -0.6, 1.4], "optB88-vdW": [-0.46, 1.75, -4.6, -1.5, 0.7], "RPBE": [-0.37, 1.87, -6.0, -2.6, -0.3], "bonds_at_the_saddle": "C–C 2.18 Å", "log10_prefactor": 13.8}]}, "the_precursor_alone": {"about": "One dose and purge of the precursor on the clean face at 400 °C, in rev-vdW-DF2's simulation.", "gases_given_off_less_taken_up_per_nm2": {"H2(g)": 13, "CH3CCH(g)": 7.6, "C2H2(g)": 2.9, "[Cu(iPr-amd)]2(g)": -2.6, "CH3CH(CH3)NCHCH3(g)": 2.3, "C2H4(g)": 0.0063}, "left_on_each_nm2": {"N*": 8.1, "CH*": 1.0, "Al*": 0.94, "C*": 0.33, "Cu*": 0.14, "CH2C(CH2)N*": 0.088}, "one_of_its_routes": "2 CuAl2(s) + [Cu(iPr-amd)]2(g) → 4 CuAl(s) + 2 CH3CH(CH3)NCHCH3(g) + 2 CH3CCH(g) + 2 H2(g) + 2 N*", "steps": [{"step": "[Cu(iPr-amd)]2(g) → 2 Cu(iPr-amd)*", "values": "as above"}, {"step": "Cu(iPr-amd)* → Cu* + iPr-amd*", "times": "2", "values": "as above"}, {"step": "iPr-amd* → CH3CH(CH3)NCCH3* + CH3CH(CH3)N*", "times": "2", "values": "as above"}, {"step": "CH3CH(CH3)N* → CH3C(CH3)N* + H*", "times": "2", "rev-vdW-DF2": [0.84, 1.02, 3.5, 5.2, 6.4], "r²SCAN+rVV10": [0.99, 1.01, 3.6, 5.3, 6.4], "optB88-vdW": [0.78, 1.02, 3.5, 5.1, 6.3], "RPBE": [0.93, 1.08, 2.9, 4.6, 5.9], "bonds_at_the_saddle": "C–H 1.85 Å", "log10_prefactor": 14.1}, {"step": "CH3C(CH3)N* → CH3C(CH2)N* + H*", "times": "2", "rev-vdW-DF2": [0.19, 0.97, 4.6, 6.2, 7.3], "r²SCAN+rVV10": [0.13, 1.07, 3.5, 5.3, 6.5], "optB88-vdW": [0.16, 0.98, 4.5, 6.1, 7.2], "RPBE": [0.19, 0.93, 5.1, 6.5, 7.6], "bonds_at_the_saddle": "C–H 1.51 Å", "log10_prefactor": 14.7}, {"step": "CH3C(CH2)N* → CH2C(CH2)N* + H*", "times": "2", "rev-vdW-DF2": [-0.14, 1.12, 2.2, 4.0, 5.3], "r²SCAN+rVV10": [-0.02, 1.37, -0.4, 1.8, 3.4], "optB88-vdW": [-0.3, 1.01, 3.4, 4.9, 6.1], "RPBE": [-0.09, 1.13, 2.1, 3.9, 5.2], "bonds_at_the_saddle": "C–H 1.76 Å", "log10_prefactor": 13.8}, {"step": "CH2C(CH2)N* → CH2C(CH)N* + H*", "times": "2", "rev-vdW-DF2": [1.1, 1.97, -6.0, -2.6, -0.3], "r²SCAN+rVV10": [1.25, 2.06, -6.9, -3.4, -0.9], "optB88-vdW": [1.02, 1.98, -6.1, -2.7, -0.4], "RPBE": [1.09, 2.09, -7.2, -3.6, -1.1], "bonds_at_the_saddle": "C–H 1.77 Å", "log10_prefactor": 14.7}, {"step": "CH3CH(CH3)NCCH3* + H* → CH3CH(CH3)NCHCH3*", "times": "2", "rev-vdW-DF2": [-0.77, 0.34, 9.2, 9.9, 10.4], "r²SCAN+rVV10": [-0.97, 0.19, 10.8, 11.2, 11.5], "optB88-vdW": [-0.7, 0.39, 8.7, 9.5, 10.0], "RPBE": [-0.62, 0.35, 9.1, 9.8, 10.3], "bonds_at_the_saddle": "C–H 1.74 Å", "log10_prefactor": 12.9}, {"step": "CH3CH(CH3)NCHCH3* → CH3CH(CH3)NCHCH3(g)", "times": "2", "rev-vdW-DF2": [2.15, 2.15, -3.4, 0.5, 3.2], "r²SCAN+rVV10": [2.39, 2.39, -5.9, -1.6, 1.4], "optB88-vdW": [2.25, 2.25, -4.5, -0.4, 2.4], "RPBE": [0.86, 0.86, 10.4, 11.9, 12.9], "log10_prefactor": 19.4}, {"step": "CH2C(CH)N* → CH2CCH* + N*", "times": "2", "rev-vdW-DF2": [-0.63, 1.37, -0.3, 2.2, 3.9], "r²SCAN+rVV10": [-0.68, 1.49, -1.6, 1.1, 3.0], "optB88-vdW": [-0.69, 1.35, -0.1, 2.3, 4.0], "RPBE": [-0.62, 1.37, -0.3, 2.2, 3.9], "bonds_at_the_saddle": "C–N 2.07 Å", "log10_prefactor": 14.2}, {"step": "CH2CCH* + H* → CH3CCH*", "times": "2", "rev-vdW-DF2": [-0.21, 0.93, 3.4, 5.1, 6.3], "r²SCAN+rVV10": [-0.37, 0.97, 2.9, 4.7, 5.9], "optB88-vdW": [-0.11, 1.0, 2.6, 4.5, 5.8], "RPBE": [-0.32, 0.93, 3.4, 5.1, 6.3], "bonds_at_the_saddle": "C–H 1.70 Å", "log10_prefactor": 13.2}, {"step": "CH3CCH* → CH3CCH(g)", "times": "2", "rev-vdW-DF2": [2.21, 2.21, -5.9, -1.9, 0.8], "r²SCAN+rVV10": [2.45, 2.45, -8.5, -4.1, -1.0], "optB88-vdW": [2.25, 2.25, -6.3, -2.3, 0.6], "RPBE": [1.58, 1.58, 0.8, 3.6, 5.5], "log10_prefactor": 17.5}, {"step": "2 H* → H2*", "times": "2", "values": "as above"}, {"step": "H2* → H2(g)", "times": "2", "values": "as above"}, {"step": "Cu* → Cu(s)", "times": "2", "values": "as above"}, {"step": "CuAl2(s) → CuAl(s) + Al*", "times": "2", "reaction_energy_eV": {"rev-vdW-DF2": 0.12, "r²SCAN+rVV10": 0.16, "optB88-vdW": 0.06, "RPBE": 0.08}}, {"step": "Cu(s) + Al* → CuAl(s)", "times": "2", "values": "as above"}]}, "by_thermodynamics": {"about": "Each reactant's most favourable overall reaction by itself or with the film, whatever its rate, among the calculated solids and this network's gases, by rev-vdW-DF2's free energy at 300 °C.", "[Cu(iPr-amd)]2": {"reaction": "82/3 CuAl2(s) + [Cu(iPr-amd)]2(g) → 16/3 Al4C3(s) + 88/3 CuAl(s) + 4 AlN(s) + 17 H2(g)", "electronic energy, and free energy at 200, 300 and 400 °C with each gas at 1 bar, in eV": {"rev-vdW-DF2": [-14.04, -25.14, -26.61, -28.1], "r²SCAN+rVV10": [-17.19, -28.29, -29.75, -31.24], "optB88-vdW": [-18.0, -29.1, -30.56, -32.05], "RPBE": [-6.79, -17.88, -19.35, -20.84]}, "agreement": "The functionals agree on the sign at 300 °C, where they differ by up to 11.21 eV, or 42% of its mean size."}, "Al(C2H5)3": {"reaction": "7 CuAl2(s) + Al(C2H5)3(g) → 2 Al4C3(s) + 7 CuAl(s) + 15/2 H2(g)", "electronic energy, and free energy at 200, 300 and 400 °C with each gas at 1 bar, in eV": {"rev-vdW-DF2": [-0.59, -4.89, -5.46, -6.04], "r²SCAN+rVV10": [-1.11, -5.41, -5.98, -6.56], "optB88-vdW": [-1.54, -5.85, -6.41, -7.0], "RPBE": [1.91, -2.39, -2.96, -3.54]}, "agreement": "The functionals agree on the sign at 300 °C, where they differ by up to 3.45 eV, or 66% of its mean size."}}, "decomposition_in_the_gas": {"method": "Single points in Gaussian bases in our DFT code, on PBE0-D3(BJ) structures, for the single steps that a search with the learned potential OrbMol-v2 found likeliest. Saddles have transition-state theory's rates, and bonds that break without one a ceiling, from rejoining at every collision. The rates are for 10 Pa of the vapour in 100 Pa of N2, and are forward ones alone, so less is lost where the products rejoin. Surfaces, chains and routes of several steps aren't counted, and can be far faster. Against 5 measured rates of silanes' and aluminium alkyls' eliminations at high pressure, the rates were off by a mean factor of 18.1 in ωB97M-V, 19.8 in PBE0-D3(BJ) and 86.0 in r²SCAN-D4. As free-energy barriers, in ωB97M-V, 8 differences between them of over 0.2 eV (0.68 on average) were 29% off, and 100% had the right sign. So ωB97M-V missed our pass mark (tenfold, with differences under 50% off and 85% right in sign). No transition metal's rate was checked, nor the slowing at low pressure. These rates aren't in the simulation.", "[Cu(iPr-amd)]2": {"fastest_at_400_°C": "Cu(iPr-amd) → CuH + CH3CH(CH3)NC(CH3)NC(CH3)CH3", "doubts": ["These are the rates of the route through single Cu(iPr-amd) alone, and neither the vapour's rate nor a ceiling on it: at 300 °C it's mostly oligomers, which may decompose far faster by themselves."], "log10 of the calculated channels' forward rate per second at 200, 300 and 400 °C": {"ωB97M-V": [-9.6, -4.2, -0.9], "PBE0-D3(BJ)": [-11.1, -5.0, -1.5], "r²SCAN-D4": [-12.3, -6.6, -3.1], "ωB97M(2)": [-13.4, -6.9, -2.8]}, "notes_on_the_results": {"doubts": ["The splitting of Cu2(iPr-amd)2 isn't counted as decomposition. In ωB97M-V, under 0.1% of the formula units in 10 Pa are single Cu(iPr-amd) at 100 °C, and under 0.1% at 400 °C. The total lacks their reactions with each other, and the oligomers' own channels."]}}, "Al(C2H5)3": {"fastest_at_400_°C": "Al(C2H5)3 → AlH(C2H5)2 + C2H4", "log10 of the calculated channels' forward rate per second at 200, 300 and 400 °C": {"ωB97M-V": [-1.5, 2.8], "PBE0-D3(BJ)": [-0.8, 1.6, 3.3], "r²SCAN-D4": [0.5, 2.6, 4.2], "ωB97M(2)": [-2.0, 0.6, 2.4], "CCSD(T)": [-1.8, 0.8, 2.6]}}}}, "simulated_growth": {"about": "Simulated every 25 °C. Growth is the metal's atoms a nm² in the last cycle, and counts from 0.15. It's unlimited, as in chemical vapour deposition, if it's over 30 or if a dose of the precursor by itself still deposits over a quarter as much after 200 to 1,900 s of it, on the shared steps, which lack any traps or routes that this cycle's add. That deposit may then still be changing, by tenfold or more. What one reactant deposits otherwise is named at about that share, and etching is a net loss of the metal. Such rates assume an endless supply of gas. Self-limited growth needn't be saturated, since the cycle may clear the residues that stop a reactant by itself. A window is where growth is self-limited, the metal's share of the deposit is within 9 at.% of the film's, the precursor doesn't go on depositing with its residues, and no foreign solid is named. One is named only if it's favoured at the end of every dose (in unlimited growth, of the precursor's), among the elements and the incomplete set of compounds, nearly all binary, that were calculated. The face also has to hold over one atom a nm² of each of its foreign elements, even if only in whole ligands, so a solid may be favoured within a window too. Of several, the one that gains most for each of its atoms is named, though another may be more stable. Where the cycles swing, and no solid passes that test in all of them, one that passes it in over half of them is named. All four functionals put every checked deposition from a halide, a carbonyl or RuO4 too far uphill, by about half of its enthalpy's mean size, so a lack of growth, or etching, may be false even where they agree.", "doubt": "As the precursor lands, a ligand already lets go of much of its hold on the metal, so its binding includes that, and its first barriers aren't those of the whole molecule. Whether a search finds such a form is partly chance, and can make similar precursors' binding differ by over 2 eV. The precursor's carbon has no sink in the model's main runs, so any that stays shuts the face, and limits the growth by assumption. A lack of deposition by the precursor alone, or a window's upper end, is therefore no sign that it's stable. In the other limit, if its carbon can also become graphite with no barrier, which may be too easy, the precursor alone still stops up to 650 °C in rev-vdW-DF2. Other residues, or fragments that don't reach bare C, can still shut the face, so that is no sign of stability either. At 275 °C in optB88-vdW the cycles don't settle, but swing, and their mean is given. Such swings need the model's uniform layer, and may not be real. Near or below the simulated amounts of N*, DFT's layers rebuild the face or react, so their saturation is unsure, and a real face may go on reacting.", "rev-vdW-DF2": {"outcomes": {"50 to 125 °C": "no growth of CuAl2, with solid AlN favoured", "150 to 200 °C": "no growth of CuAl2, with solid C favoured", "225 °C": "no growth of CuAl2, with solid C favoured; the co-reactant by itself, from the clean face, goes on depositing its own metal", "250 °C": "growth, off the film's composition, with solid C favoured; the co-reactant by itself, from the clean face, goes on depositing its own metal", "275 to 300 °C": "the cycles deposit an excess of the co-reactant's metal, with solid C favoured; the co-reactant by itself, from the clean face, goes on depositing its own metal", "325 to 525 °C": "the cycles deposit an excess of the co-reactant's metal, with solid AlN favoured; the co-reactant by itself, from the clean face, goes on depositing its own metal", "550 to 650 °C": "the cycles deposit an excess of the co-reactant's metal, off the film's composition, with solid AlN favoured; the co-reactant by itself, from the clean face, goes on depositing its own metal"}, "°C": [100, 150, 200, 250, 300, 350, 400], "Cu in a cycle": [0, 0, 0, 0.17, 0.013, 0.067, 0], "Al in a cycle": [0, 0, 0, 0.17, 3.8, 1.7, 2.1], "Cu from the precursor alone, with no sink for its carbon": [0, 0, 0, 0, 0.011, 0, 0], "Cu from the precursor alone, if its residues can form solids, and its carbon graphite, with no barrier": [0, 0, 0, 0, 0.011, 0, 0], "atoms from Al(C2H5)3 alone, in one dose after a long exposure of the clean face": [0.046, 0.023, 0.03, 2.0, 13, 71, 430], "still_changing_in_the_last_cycle": "275 to 375 and 425 to 450 °C", "C left in broken ligands by its first dose": [13, 13, 12, 12, 12, 9.6, 1.8], "at_225_°C_where_the_cycles_give_no_growth": {"left_on_each_nm2": {"CH2C(CH2)N*": 3.9, "Al*": 0.23, "N*": 0.18}, "most_limiting_step": "Al* + iPr-amd* → Al(iPr-amd)*, in the dose and purge of [Cu(iPr-amd)]2. Its barrier on the bare face is 0.71 eV. Made ten times faster both ways, it raises the growth a few cycles later from 0.013 to 0.1, the most of 18 tried that pile up no residue. Over the last 20 of 200 more cycles the mean growth is 0.037 with that haste, and 0.013 without."}}, "r²SCAN+rVV10": {"outcomes": {"50 to 150 °C": "no growth of CuAl2, with solid AlN favoured", "175 to 300 °C": "no growth of CuAl2, with solid C favoured", "325 to 350 °C": "no growth of CuAl2, with solid C favoured; the co-reactant by itself, from the clean face, goes on depositing its own metal", "375 to 625 °C": "the cycles deposit an excess of the co-reactant's metal, with solid AlN favoured; the co-reactant by itself, from the clean face, goes on depositing its own metal", "650 °C": "the cycles deposit an excess of the co-reactant's metal, off the film's composition, with solid AlN favoured; the co-reactant by itself, from the clean face, goes on depositing its own metal"}, "°C": [100, 150, 200, 250, 300, 350, 400], "Cu in a cycle": [0, 0, 0, 0, 0.13, 0.11, 0.02], "Al in a cycle": [0, 0, 0, 0, 0.14, 1.1, 1.1], "Cu from the precursor alone, with no sink for its carbon": [0, 0, 0, 0, 0, 0.021, 0], "Cu from the precursor alone, if its residues can form solids, and its carbon graphite, with no barrier": [0, 0, 0, 0, 0, 0.022, 0], "atoms from Al(C2H5)3 alone, in one dose after a long exposure of the clean face": [0, 0, 0, 0.022, 0.13, 2.1, 18], "still_changing_in_the_last_cycle": "300, 375 to 425 and 525 °C", "earlier_cycles_that_did_grow_where_the_last_doesn't,_if_ten_or_more": {"50 °C": 17, "75 °C": 12, "325 °C": 37, "350 °C": 43}, "C left in broken ligands by its first dose": [14, 13, 13, 12, 12, 11, 7.9], "at_350_°C_where_the_cycles_give_no_growth": {"left_on_each_nm2": {"N*": 7.7, "Al*": 7.5, "CH2*": 1.2, "CH*": 0.86}, "most_limiting_step": "None was confirmed. Making 2 H* → H2* ten times faster both ways raises the growth a few cycles later from 0.11 to 1, the most of 16 tried that pile up no residue, but that gain fades. Over the last 20 of 200 more cycles the mean growth is 0.16 with that haste, and 0.077 without. No other step was followed so long."}}, "optB88-vdW": {"outcomes": {"50 to 100 °C": "no growth of CuAl2, with solid AlN favoured", "125 to 150 °C": "no growth of CuAl2, with solid AlN favoured; the co-reactant by itself, from the clean face, goes on depositing its own metal", "175 to 200 °C": "no growth of CuAl2, with solid AlN favoured", "225 °C": "no growth of CuAl2, with solid C favoured", "250 °C": "growth, off the film's composition, with solid C favoured; the co-reactant by itself, from the clean face, goes on depositing its own metal", "275 °C": "growth, with solid AlN favoured; the co-reactant by itself, from the clean face, goes on depositing its own metal", "300 to 550 °C": "the cycles deposit an excess of the co-reactant's metal, with solid AlN favoured; the co-reactant by itself, from the clean face, goes on depositing its own metal", "575 to 650 °C": "the cycles deposit an excess of the co-reactant's metal, off the film's composition, with solid AlN favoured; the co-reactant by itself, from the clean face, goes on depositing its own metal"}, "°C": [100, 150, 200, 250, 300, 350, 400], "Cu in a cycle": [0, 0, 0, 0.97, 0, 0.068, 0], "Al in a cycle": [0, 0, 0, 1.0, 8.6, 2.5, 2.6], "Cu from the precursor alone, with no sink for its carbon": [0, 0, 0, 0, 0.011, 0, 0], "Cu from the precursor alone, if its residues can form solids, and its carbon graphite, with no barrier": [0, 0, 0, 0, 0.011, 0, 0], "atoms from Al(C2H5)3 alone, in one dose after a long exposure of the clean face": [0.062, 0.29, 0.028, 4.0, 26, 77, 410], "still_changing_in_the_last_cycle": "250, 325 to 375 and 425 to 475 °C", "where_the_layer_swings_from_cycle_to_cycle_so_that_the_last_ones'_mean_is_given": "275 °C", "C left in broken ligands by its first dose": [13, 13, 12, 12, 11, 9.1, 1.8], "at_225_°C_where_the_cycles_give_no_growth": {"left_on_each_nm2": {"CH2C(CH2)N*": 3.8, "Al*": 0.37, "N*": 0.35, "Cu*": 0.063}, "most_limiting_step": "C2H5* → C2H4* + H*, in the dose and purge of Al(C2H5)3. Its barrier on the bare face is 1.26 eV. Made ten times faster both ways, it raises the growth a few cycles later from 0.02 to 0.68, the most of 12 tried that pile up no residue. Over the last 20 of 200 more cycles the mean growth is 0.16 with that haste, and 0.024 without."}}, "RPBE": {"outcomes": {"50 to 150 °C": "no growth of CuAl2, with solid AlN favoured", "175 to 225 °C": "no growth of CuAl2, with solid C favoured", "250 to 650 °C": "no growth of CuAl2, with solid AlN favoured"}, "°C": [100, 150, 200, 250, 300, 350, 400], "Cu in a cycle": [0, 0, 0, 0.0058, 0.01, 0, 0], "Al in a cycle": [0, 0, 0, 0, 0.007, 0.011, 0.015], "Cu from the precursor alone, with no sink for its carbon": [0.0096, 0, 0, 0, 0.013, 0, 0], "Cu from the precursor alone, if its residues can form solids, and its carbon graphite, with no barrier": [0.0096, 0, 0, 0, 0.013, 0, 0], "still_changing_in_the_last_cycle": "300 and 475 to 550 °C", "C left in broken ligands by its first dose": [12, 11, 10, 10, 9.8, 7.8, 1.6], "at_400_°C_where_the_cycles_give_no_growth": {"left_on_each_nm2": {"N*": 11, "Al*": 1.3, "Cu*": 0.88, "CH*": 0.13}, "most_limiting_step": "None was confirmed. Making Al(C2H5)3* → Al(C2H5)2* + C2H5* ten times faster both ways raises the growth a few cycles later from 0.0045 to 0.034, the most of 1 tried that pile up no residue, but that gain fades. Over the last 20 of 200 more cycles the mean growth is 0.00046 with that haste, and 0.0019 without. No other step was followed so long."}}, "rev-vdW-DF2, if every adsorbate crowds every other": {"50 to 200 °C": "no growth of CuAl2, with solid AlN favoured", "225 to 250 °C": "no growth of CuAl2, with solid C favoured", "275 to 650 °C": "no growth of CuAl2, with solid AlN favoured; the co-reactant by itself, from the clean face, goes on depositing its own metal"}}, "one_simulated_cycle": {"about": "Cycle 100 of rev-vdW-DF2's simulation at 250 °C, on each nm². Only the largest amounts are given.", "doses": [{"dose": "[Cu(iPr-amd)]2", "gases_given_off_less_taken_up": {"[Cu(iPr-amd)]2(g)": -0.084, "H2(g)": 0.0082}, "left_after_its_purge": {"CH2C(CH2)N*": 3.5, "N*": 1.1, "Al*": 0.42, "Al(iPr-amd)*": 0.16}, "change_in_solids": {"CuAl(s)": -0.16, "Cu9Al4(s)": 0.037}}, {"dose": "Al(C2H5)3", "gases_given_off_less_taken_up": {"C2H4(g)": 0.64, "H2(g)": 0.34, "Al(C2H5)3(g)": -0.33, "Al(iPr-amd)(C2H5)2(g)": 0.16, "C2H2(g)": 0.016, "C2H6(g)": 0.0095, "CH3CCH(g)": 0.0075}, "left_after_its_purge": {"CH2C(CH2)N*": 3.5, "N*": 1.1, "Al*": 0.54}, "change_in_solids": {"CuAl(s)": 0.31, "Cu9Al4(s)": -0.036}}], "atoms_still_piling_up_in_each_cycle": {"N": 0.0063}}, "simulated_window_up_to_400_°C": {"rev-vdW-DF2": "none", "r²SCAN+rVV10": "none", "optB88-vdW": "none", "RPBE": "none", "agreement": "No functional has one.", "rev-vdW-DF2, if every adsorbate crowds every other": "none"}}